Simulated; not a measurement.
{"formula": "Cr2N", "space_group": "P-31m", "property": "a calculation that gave no result", "of": "relaxed structure and ground state", "method": {"name": "OFR2", "program": "VASP 6.6.1", "in_general": "The crystal is relaxed with density functional theory in VASP, a plane-wave PAW code, using OFR2, a meta-GGA functional that takes the density's Laplacian in place of the orbitals' kinetic energy, with spin. DFT starts from a learned potential's guess (PET-MAD or PET-OMat) where that lies near the starting structure, and from the starting structure too where the guess goes far. A few collinear magnetic orders are tried wherever a moment survives, and the relaxation keeps the starting symmetry unless such an order lowers it. All this is at 0 K, for perfectly ordered crystals, without zero-point energy, spin–orbit coupling, a Hubbard U or long-range dispersion forces. VASP gives the energies, forces and stresses, and our own optimiser moves the atoms and the cell, with the stress corrected for the finite cutoff. In our tests 14 of 17 magnets with up to four atoms gave a result, for 4 to 38 core-hours each, and most larger ones hadn't after three hours on 16 CPUs. Its stress missed its energy's slope by enough to move the volumes of elemental H, Mn and Fe by 4 to 5%, and its forces on Zr were noisy by up to 0.08 eV/Å. Two elements that it doesn't take here converged in it to energies that seem too low by over 0.1 eV per atom, and a compound could do the same."}, "notes": ["Its times may leave out other runs that it had begun."], "structure": {"relaxed_in": null, "starting_structure": "a measured one from the Crystallography Open Database", "before_relaxation": {"space_group": "P-31m", "cell": {"a": 4.811, "c": 4.477}, "sites": [["Cr", "6k", 0.333, 0, 0.2491], ["N", "1a", 0, 0, 0], ["N", "2d", "1/3", "2/3", 0.5]]}}, "notes_on_the_results": {"notes": ["The electrons settled in another state when the bands were calculated."]}, "run_times": {"this_calculation": ["VASP, OFR2 single point, 14 runs (9 atoms, light settings): from 3.5 min (324 k-points) to 59 min (4×4×4 k-mesh, spin-polarised) on 4 vCPUs (AMD EPYC), summing to 3.0 h.", "VASP, OFR2 single point, 23 runs: from 1.7 min (9 atoms, 9×9×9 k-mesh) to 94 min (18 atoms, 280 k-points, spin-polarised) on 16 vCPUs, summing to 6.0 h.", "The learned potential PET-OMat, finite-difference Hessian to precondition DFT's relaxation, 7 runs: from 7 s to 15 s (both of those: 9 atoms) on 4 vCPUs, summing to 67 s.", "VASP, OFR2 relaxation, 5 runs (9 atoms): from 5.1 min (7×7×7 k-mesh, 6 steps) to 88 min (252 k-points, spin-polarised, 9 steps) on 16 vCPUs, summing to 3.2 h.", "VASP, OFR2 relaxation, 2 runs (18 atoms, spin-polarised): 80 min (280 k-points, 5 steps) and 82 min (120 k-points, 6 steps) on 32 vCPUs.", "VASP, OFR2 relaxation, with its SCF unconverged (9 atoms, 9×9×9 k-mesh, spin-polarised): 48 min on 16 vCPUs (Intel Xeon).", "VASP, check of an input that wasn't run, unfinished: 1 s on 16 vCPUs (Intel Xeon).", "VASP, OFR2 single point with band energies, 3 runs (18 atoms, 280 k-points, bands at 228 k-points, spin-polarised): 49 to 83 min each on 32 vCPUs (AMD EPYC), summing to 3.2 h.", "Together these used 360 vCPU-hours."]}}